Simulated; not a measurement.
{"film": "amorphous In–Ga–Zn oxide (In:Ga:Zn = 3:1:2)", "defect": "an added H₂ molecule", "series": "H₂ molecules in amorphous In–Ga–Zn oxide (In:Ga:Zn = 3:1:2), from site to site", "method": "Plane-wave PAW DFT in our DFT code, at the one k-point (¼, ¼, ¼) and at the film's own fixed lattice. r²SCAN found the structures, with the middle of a smooth cutoff at 330 eV in the searches and then at 540 eV. HSE06, DD-PBE0 and HISS are single points at those structures, at 510 eV. DD-PBE0 has 1/ε∞ = 0.26 of exact exchange, by the film's calculated ε∞, and HISS is a double range-separated hybrid. An even number of electrons was relaxed without spin, and then tested for a lower magnetic state in r²SCAN, but in the hybrids only at saddles with a narrow gap. \"HSE06, relaxed\" is no single point, but has each structure converged again in HSE06. At each charge DFT relaxed starting structures about the site, and for a full shell that stayed there a learned potential proposed more. The lowest form at the site was taken, which needn't be the lowest in the cell. Where hops were searched, it then settled, step by step, into any lower minimum that it reaches with its electrons kept, either over less than 0.2 eV or, if that minimum is no hop away, by a way no higher than its lowest hop. Values are for the settled form unless they say otherwise. Only intact H₂ was searched, and a split pair may lie lower. Its turning is treated as a harmonic vibration, which is crude in a wide void. A formation energy has the Fermi level at the conduction edge, counts O from ½O₂ and H from ½H₂ at rest, and has Kumagai and Oba's correction for a charge's images. A level (q/q′) is the Fermi level at which those charges tie. Levels are counted from the same method's conduction edge in the perfect cell, with its atoms at rest, so a negative one is in the gap and a positive one in the band. That edge is at Γ, from a 2×2×2 mesh. Electrons that spread over more than a quarter of the atoms are the band's, and give no value. Atoms' shares and charges, lengths and harmonic wavenumbers are r²SCAN's. A free energy adds the ideal gas and three modes for each atom that comes or goes, and no other change in the film's vibrations or edges. To see whether the glass itself had relaxed, each full shell's form was undone, with any missing O put back in the best of up to 25 holes. A form one hop away wasn't, and may include such a gain. It's the end of one of the lowest few hops, and others may end lower. In, Ga and Zn count as bonded to O within 2.65, 2.35 and 2.5 Å, and to H within 2.45, 2.2 and 2.25. A bond to O is broken or made if it passes that by 0.15 Å on both sides. Coordinates are in Å from the O, the vacant site, the H or the middle of two H.", "film's_making": "The film is modelled by 7 cubic, periodic and stoichiometric cells of 168 atoms, with no surface and no hydrogen of their own. A learned potential cooled each from a melt, at 10 K/ps from 1,900 to 700 K, at no pressure. 1 more of this film's cells was dropped for beginning to crystallise. r²SCAN relaxed the cells to zero pressure, though a cube keeps a shear stress of about 1 GPa, and aged them: it put a vacancy (neutral, and +2) or a proton at each O, or a hydride beside each metal atom, relaxed, undid that and relaxed again, and kept any form that was over 0.04 eV lower with no O–O or metal–metal bond. A wider search can still find lower ones. A sputtered or ALD film isn't made so, and its structure may differ.", "known_errors": "At 34 sites r²SCAN's search was repeated with twice the effort and another seed. Of their 60 forms, 49 kept their energy within 0.05 eV. Seven came out lower, by up to 0.4 eV (about 30% of r²SCAN's gap), and four higher, by up to 0.75. Forms in five compositions were relaxed again in cells eight times as large, in r²SCAN at the lower cutoff and with no new search. Some bare vacancies then gave their electrons to the band, and fell by 0.4 to 1.5 eV (30% of r²SCAN's gap or more), so the small cell can hold forms that a film wouldn't. They were all three neutral ones whose filled level lay within 0.3 eV of the conduction edge, three of 13 from there to 0.7, and seven of nine at +1 within 0.6, but none of 13 deeper forms. With electrons kept at the defect, 39 levels moved by 0.05 eV (root mean square; 4% of that gap), and 81 formation energies by 0.06, but 20 others, in which more than five atoms move over 0.5 Å, by 0.18 (15%). At the same structures, 16 r²SCAN levels differed in VASP by 0.04 eV, and 40 formation energies by 0.07 (root mean squares; 3 and 5% of the gap). From each method's conduction edge, 29 levels lay on average 0.57 eV higher in r²SCAN than in the RPA with G₀W₀'s edge, and 0.40 higher in HSE06 (19 and 14% of G₀W₀'s gap). DD-PBE0's and HISS's differed from the RPA's by 2 and 5% of it (root mean squares), though their gaps are 17% wider.", "lab_check": "We found no measured energy of H₂ in such a film, so that is unchecked. In crystalline ZnO, r²SCAN's harmonic H–H stretch was 1.4% under the one that measured lines imply.", "cell": {"atoms": "In36 Ga12 Zn24 O96", "side_Å": 12.86, "film's_density_g/cm³": 6.19}, "site": "cell 6, site 90, an O that was chosen beside its cell's widest void", "cell's_gap_eV": {"r²SCAN": 1.11, "HSE06": 2.2, "DD-PBE0": 2.98, "HISS": 3.09, "HSE06, relaxed": 2.25}, "charges": [{"charge": "0", "starting_structures": "33", "hydrogen_is": "H₂", "hydrogen": [{"nearest_O_Å": 2.186, "other_H_Å": 0.753, "Bader_charge_e": 0.02}, {"nearest_O_Å": 2.276, "other_H_Å": 0.753, "Bader_charge_e": -0.04}], "from_the_chosen_site_Å": 2.44, "film's_change": {"furthest_move": "O by 0.06 Å"}, "atoms_within_3.5_Å_xyz": "H -0.04 0.33 -0.17; H 0.04 -0.33 0.17; O 0.61 1.69 -1.76; O 0.47 -2.48 0.80; O -1.69 0.09 -2.47; O -1.88 -0.48 2.31; Zn 2.76 -0.27 1.20; Ga -2.07 1.32 1.79; Ga -2.91 -0.07 -1.10; In 2.25 0.42 -2.13; O 1.57 -0.56 2.66; In -0.17 -1.67 2.67; O -0.68 2.54 1.76; O -2.90 1.31 0.16; O 3.05 -0.79 -0.65; In -1.27 -3.04 -0.09; Zn -0.53 -1.43 -3.00; O -2.94 -1.75 -0.32", "H's_wavenumbers_cm⁻¹": [4215, 618, 547, 415, 217, 208], "formation_energy_eV": {"r²SCAN": 0.01, "HSE06": 0.1, "DD-PBE0": 0.09, "HISS": 0.05, "HSE06, relaxed": 0.11}, "to_add_for_a_free_energy_eV": {"for its H, against 0.05 bar of H₂": {"100 °C": 0.57, "250 °C": 0.77, "400 °C": 0.97}}}], "note_on_the_runs": "A run of rough relaxations has up to four, with the time of all and the steps of the longest.", "run_times": ["rough r²SCAN relaxations of a search, in our DFT code, 11 runs (168 to 170 atoms): 51 to 513 s each on 8 vCPUs (AMD EPYC).", "relaxations with a learned potential, and not DFT (170 atoms): 8 s on one shared H100.", "r²SCAN relaxation and single point, in our DFT code, 2 runs (168 to 170 atoms): 220 to 256 s each on 8 vCPUs (AMD EPYC).", "single points in HSE06, DD-PBE0, HISS, with the search for lower states, in our DFT code, 2 runs (168 to 170 atoms): 38 to 40 s each on one H200.", "HSE06 relaxation and single point, in our DFT code, 2 runs (168 to 170 atoms): 32 to 36 s each on one H200.", "r²SCAN force constants by finite differences, in our DFT code (170 atoms): 321 s on 8 vCPUs (AMD EPYC).", "the molecule H₂ in each method, in our DFT code (2 atoms): 46 s on one H200.", "single points in r²SCAN, HSE06, DD-PBE0, HISS, with the search for lower states, in our DFT code (168 atoms): 137 s on one H200.", "single points in HSE06, with the search for lower states, in our DFT code (168 atoms): 41 s on one H200."]}